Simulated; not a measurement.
{"formula": "Ca2Rh4SnGe3", "space_group": "P-4m2", "property": "band gap", "method": {"name": "HSE06, without phonons or spin–orbit coupling", "program": "dft", "known_error": "In our tests HSE06 closed several narrow gaps, of up to 0.3 eV, and an optical one of 0.75 eV. A zero can also be false where the real crystal has a lower symmetry."}, "structure": {"cell": {"a": 4.234, "c": 10.363}, "sites": [["Ca", "2g", 0, 0.5, 0.2412], ["Rh", "1a", 0, 0, 0], ["Rh", "1b", 0.5, 0.5, 0], ["Rh", "2g", 0, 0.5, 0.6426], ["Sn", "1c", 0.5, 0.5, 0.5], ["Ge", "1d", 0, 0, 0.5], ["Ge", "2g", 0, 0.5, 0.8783]], "relaxed_in": "r²SCAN", "starting_structure": "a calculated one from the Alexandria database"}, "values": {"band_gap_eV": 0.0, "band_gap_with_spin_orbit_eV": null}, "ground_state": {"method": "r²SCAN", "program": "dft", "energy_above_hull_meV_per_atom": 61, "band_gap_eV": 0.0, "band_gap_with_spin_orbit_eV": 0.0, "magnetic_order": "none"}, "notes_on_the_results": {"notes": ["HSE06 with spin–orbit coupling wasn't run, since so plain a metal would have no gap with it either."]}, "run_times": {"this_property": ["HSE06 single point with band energies (10 atoms, 147 k-points, bands at 9 k-points): 48 s on 16 vCPUs (AMD EPYC)."]}}